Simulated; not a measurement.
{"formula": "Sr2Rh9B6", "space_group": "P6/mmm", "property": "optical response and colour of a metal", "method": {"name": "r²SCAN", "program": "dft", "known_error": "In our tests on 21 metals, its reflectance near 633 nm missed the measured one by 4 percentage points in the median, but by 19 to 28 in copper, TiN and AuAl₂, and in an earlier test by 38 in VN."}, "notes": ["The spectrum is that of independent particles, without local fields or spin–orbit coupling. The free electrons' damping isn't calculated, but taken as 0.1 eV. The transitions between bands are smeared by 0.1 eV, and their lifetimes, which would smooth peaks and dips, are left out.", "A reflectance is a flat surface's at normal incidence, and the colour is that of its mirror reflection in daylight. They and ε are means over polarisations. The film is free-standing and has that mean ε, and the sunlight is AM1.5G. The sphere is far smaller than the wavelength, and a value for a range is a mean over photon energy.", "The lowest plasmon is taken as the first energy at which ε₁ rises through zero with an ε₂ under 2, or under 5 if that zero is sharp. The strongest peak of energy loss can lie far higher. Over 8 eV ε₁ often grazes zero, so the plasmon can be many eV wide, and another zero could have counted. Its energy hasn't been tested against measurement."], "structure": {"cell": {"a": 5.674, "c": 8.445}, "sites": [["Sr", "2e", 0, 0, 0.2102], ["Rh", "3f", 0.5, 0, 0], ["Rh", "6i", 0.5, 0, 0.3362], ["B", "2d", "1/3", "2/3", 0.5], ["B", "4h", "1/3", "2/3", 0.1676]], "relaxed_in": "r²SCAN", "starting_structure": "a guess, made by putting other elements into another crystal's structure, and relaxing or resizing it with learned potentials"}, "values": {"unscreened_plasma_energy_of_free_electrons_eV": 4.3, "least_unscreened_plasma_energy_over_polarisations_eV": 3.55, "polarisation_of_plasmon_and_onset": "along c", "lowest_plasmon_eV": 12.31, "interband_onset_eV": null, "reflectance_percent": {"450 nm": 40, "550 nm": 49, "633 nm": 53, "650 nm": 54}, "permittivity_at_633_nm": {"ε1": -1.6, "ε2": 17}, "interband_ε2": {"0.5 eV": 9.1, "0.75 eV": 14, "1 eV": 18, "1.25 eV": 26, "1.5 eV": 25, "2 eV": 16, "3 eV": 8.3, "5 eV": 7.5}, "plasmonic_quality_−ε1/ε2_at_633_nm": 0.1, "colour_CIELAB": {"L*": 76, "a*": 0, "b*": 10, "C*": 10}, "sunlight_absorbed_by_an_opaque_piece_percent": 48, "daylight_through_a_10_nm_film_percent": 32, "width_of_hyperbolic_range_eV": 0.0, "absorption_of_a_small_sphere_in_water_um2_per_um3": {"400 to 700 nm": 21, "700 to 1350 nm": 5.9}, "mean_interband_ε2_from_800_to_2500_nm": 19}, "ground_state": {"method": "r²SCAN", "program": "dft", "energy_above_hull_meV_per_atom": 0, "magnetic_order": "none"}, "notes_on_the_results": {"notes": ["The free electrons' plasma energy is 4.30 eV (3.6 across c and 5.5 along c). The plasmon is given for light polarised along c, where the crystal conducts best. That polarisation's ε₁ first rises through zero at 1.47 eV, but with an ε₂ of 14 that is too damped to count as a plasmon. The lowest zero that is sharp, or has little loss, is the plasmon at 12.31 eV.", "Up to 8 eV, the mean ε₂ of the transitions between bands has local peaks of 27 at 1.4 eV, 9.6 at 4.6 eV and 6.8 at 7.0 eV. For light polarised along c, the ε₂ of the transitions between bands is already over 1 at 0.3 eV, the lowest energy that is looked at, so no onset is given. A clear window, in which it stays under 1 just above the plasmon, is looked for only where the plasmon lies under 5 eV.", "At 633 nm, by axis, ε is −3.3 + 16i across c and 1.8 + 18i along c. Depending on the polarisation, it reflects 54% across c and 51% along c, a contrast of 4 points by the unrounded values.", "The absorption of a small sphere of it in water has no strong, clear peak between 0.5 and 5 eV, but rises to 55 μm² per μm³ by 5 eV. The sphere's plasmon needs ε₁ near −3.5 and a small ε₂.", "From 0.64 eV to 1.46 eV, ε₁ is negative for one polarisation and positive for another, and that is the widest of several such stretches. But to count as hyperbolic it has to be larger in size than ε₂ in both, and no such range is 0.05 eV wide. Within that stretch it comes nearest at 1.00 eV, where ε is 14 + 21i across c and −12 + 17i along c."]}, "run_times": {"this_property": ["r²SCAN single point with independent-particle optics (17 atoms, 320 k-points, 225 bands, k·p interpolation between the k-points): 1.7 min on 4 vCPUs (AMD EPYC)."]}}